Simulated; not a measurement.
{"formula": "Lu2NiMnO6", "space_group": "P2_1/c", "property": "Bader charges", "method": {"name": "r²SCAN+U (U = 2.4 eV on Ni and 1.7 eV on Mn), with Bader's analysis of the density", "program": "our DFT code", "known_error": "In our tests on over 100 crystals, our DFT code's and VASP's mean charges of an element differed by 0.01 e in the median, and by about 0.3 e at most, in perchlorates, where our DFT code's match a calculation with all the electrons."}, "notes": ["A Bader charge is not an oxidation state: in a salt it's usually smaller, and in an alloy it also counts how the atoms share the space.", "Our own script averages the atoms' charges, and gives any maximum of the density on a bond between two like atoms of a non-metal or metalloid to those atoms.", "The remaining notes are on the crystal's structure and ground state.", "In our tests on oxides, the gap in r²SCAN with a U missed measured ones by 0.5 eV on average, and was about as often too wide as too narrow.", "r²SCAN+U can choose the wrong magnetic order, or give one to a crystal that really has none."], "structure": {"cell": {"a": 5.146, "b": 5.508, "c": 8.991, "beta": 124.28}, "sites": [["Lu", "4e", 0.2266, 0.075, 0.7485], ["Ni", "2a", 0, 0, 0], ["Mn", "2d", 0.5, 0, 0.5], ["O", "4e", 0.1429, 0.1843, 0.4443], ["O", "4e", 0.26, 0.7053, 0.4381], ["O", "4e", 0.3763, 0.0422, 0.2585]], "relaxed_in": "r²SCAN+U (U = 2.4 eV on Ni and 1.7 eV on Mn)", "starting_structure": "a calculated one from the Open Quantum Materials Database"}, "values": {"mean_charges_e": {"Lu": 2.22, "Ni": 1.33, "Mn": 1.98, "O": -1.29}, "mean_basin_volumes_Å3": {"Lu": 11.3, "Ni": 8.2, "Mn": 6.5, "O": 11.3}}, "ground_state": {"method": "r²SCAN+U", "program": "our DFT code", "energy_above_hull_meV_per_atom": 0, "magnetic_order": "ferromagnetic"}, "run_times": {"this_property": ["Our DFT code, r²SCAN+U single point with Bader charges (20 atoms, 200 k-points, spin-polarised): 50 s on 16 vCPUs (AMD EPYC)."]}}